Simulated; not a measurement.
{"formula": "Cr7C3", "space_group": "Pnma", "property": "relaxed structure and ground state", "method": {"name": "RPBE", "program": "dft", "in_general": "The crystal is relaxed with density functional theory in a plane-wave PAW code, using RPBE, a GGA functional, with spin. DFT starts from a learned potential's guess (PET-MAD or PET-OMat) where that lies near the starting structure, and from the starting structure too where the guess goes far. A few collinear magnetic orders are tried wherever a moment survives, and the relaxation keeps the starting symmetry unless such an order lowers it. All this is at 0 K, for perfectly ordered crystals, without zero-point energy, spin–orbit coupling, a Hubbard U or long-range dispersion forces."}, "values": {"volume_Å3_per_atom": 9.54, "density_g_per_cm3": 6.96, "formation_energy_eV_per_atom": -0.063, "band_gap_eV": 0.0, "magnetic_order": "none"}, "structure": {"cell": {"a": 4.532, "b": 6.937, "c": 12.143}, "sites": [["Cr", "4c", 0.0588, 0.25, 0.1265], ["Cr", "4c", 0.2318, 0.25, 0.7062], ["Cr", "4c", 0.2464, 0.25, 0.9176], ["Cr", "8d", 0.0661, 0.0659, 0.3128], ["Cr", "8d", 0.2476, 0.0666, 0.5247], ["C", "4c", 0.465, 0.25, 0.0612], ["C", "8d", 0.0259, 0.0345, 0.841]], "relaxed_in": "RPBE", "starting_structure": "a measured one from the Crystallography Open Database", "before_relaxation": {"space_group": "Pnma", "cell": {"a": 4.526, "b": 7.01, "c": 12.142}, "sites": [["Cr", "4c", 0.057, 0.25, 0.126], ["Cr", "4c", 0.25, 0.25, 0.706], ["Cr", "4c", 0.261, 0.25, 0.916], ["Cr", "8d", 0.056, 0.064, 0.311], ["Cr", "8d", 0.25, 0.065, 0.521], ["C", "4c", 0.459, 0.25, 0.062], ["C", "8d", 0.028, 0.029, 0.842]]}}, "measured": ["Measured at an unlisted temperature: a = 4.526 Å, b = 7.010 Å and c = 12.142 Å (Annales de Chimie (Paris) 5, 461, 1970; COD 1009019). The relaxed volume is 0.9% smaller. In the measured cell, the relaxed fractional coordinates put every atom within 0.09 Å of its measured place."], "notes_on_the_results": {"notes": ["Relaxed Cr₇C₃: space group Pnma, 40 atoms in the primitive cell, 9.54 Å³ per atom, 6.96 g/cm³", "Neighbours: Cr1 and Cr4 have 3 C at 2.00 to 2.05 Å and 11 Cr at 2.55 to 2.73 Å. Cr2 has 4 C (2 at 2.08 and 2 at 2.41 Å, the nearest two 92° apart) and 11 Cr at 2.50 to 2.77 Å. Cr3 has 3 C (1 at 2.01 and 2 at 2.02 Å) and 12 Cr at 2.55 to 2.77 Å. Cr5 has 4 C (2 at 2.07 to 2.08 and 2 at 2.44 to 2.55 Å, the nearest two 146° apart) and 11 Cr at 2.50 to 2.70 Å. C1 and C2 have 8 Cr (6 at 2.00 to 2.08 and 2 at 2.41 to 2.55 Å).", "Formation energy: −0.063 eV per atom, from antiferromagnetic bcc Cr (space group Im-3m) and graphite (space group P6_3/mmc).", "Magnetism: no moments. No lower state came from starting with parallel or opposed spins.", "Band gap (RPBE): none, so it is a metal. The density of states at the Fermi level, averaged over about 0.1 eV, is 0.83 per eV per atom."]}, "run_times": {"this_calculation": ["The learned potential PET-OMat, first guess at the structure, which DFT may not use (40 atoms): 16 s on 4 vCPUs (AMD EPYC).", "RPBE single point, 3 runs (40 atoms): from 27 s (96 k-points, light settings) to 1.9 min (30 k-points, spin-polarised) on 4 vCPUs, summing to 3.9 min.", "RPBE single point, 34 runs: from 11 s (40 atoms, 108 k-points, light settings) to 2.8 min (40 atoms, 108 k-points, spin-polarised, light settings) on 16 vCPUs, summing to 27 min.", "RPBE relaxation, 3 runs (40 atoms): from 38 s (112 k-points, 9 steps) to 4.6 min (120 k-points, spin-polarised, 11 steps) on 16 vCPUs, summing to 7.7 min.", "RPBE single point, 2 runs (40 atoms, 80 k-points, spin-polarised, light settings): 53 s to 9.1 min each on 32 vCPUs (AMD EPYC).", "RPBE single point (40 atoms, 80 k-points, spin-polarised, light settings): 1.9 min on 16 vCPUs (AMD EPYC).", "RPBE single point with band energies (40 atoms, 120 k-points, bands at 130 k-points): 71 s on 16 vCPUs (Intel Xeon).", "Together these used 16 vCPU-hours."]}}